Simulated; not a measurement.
{"formula": "SrRu2O6", "space_group": "P6_3/mcm", "property": "band gap", "method": {"name": "HSE06, without phonons or spin–orbit coupling", "program": "dft", "known_error": "In our one test on a magnet of a 4d or 5d metal HSE06's gap was about 2 eV wider than the measured one, and in 44 magnetic insulators of 3d metals it missed by 0.7 eV on average."}, "notes": ["The remaining notes are on the crystal's structure and ground state.", "r²SCAN can choose the wrong magnetic order, or give one to a crystal that really has none."], "caution": "The crystal's structure or ground state is in some doubt; see the notes after the results.", "structure": {"cell": {"a": 5.203, "c": 10.598}, "sites": [["Sr", "2a", 0, 0, 0.25], ["Ru", "4d", "1/3", "2/3", 0], ["O", "12k", 0.3779, 0, 0.0994]], "relaxed_in": "r²SCAN", "starting_structure": "a calculated one from the Open Quantum Materials Database"}, "values": {"band_gap_eV": 2.34, "gap_type": "indirect", "valence_top_at": "K", "conduction_bottom_at": "Γ", "least_direct_gap_eV": 2.43, "least_direct_gap_at": "K"}, "measured": ["Measured on Sr(RuO3)2 (P-31m): band gap 0.4 eV (single crystal, 10 K, Ru L3 RIXS)."], "ground_state": {"method": "r²SCAN", "program": "dft", "energy_above_hull_meV_per_atom": 0, "band_gap_eV": 1.06, "magnetic_order": "antiferromagnetic"}, "notes_on_the_results": {"notes": ["The remaining notes are on the crystal's structure and ground state.", "The ground state leaves out spin–orbit coupling, which is strong on Ru, and can change or remove the moments, and with them the order and any gap."]}, "run_times": {"this_property": ["HSE06 single point with band energies (18 atoms, 32 k-points, bands at 1 k-point, spin-polarised): 52 s on 16 vCPUs (AMD EPYC)."]}}